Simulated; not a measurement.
{"series": "Interstitial C at the dislocations of Si", "what_changes": "the dislocation", "about": "These values are gathered from the members' own records, and the series may have further members that aren't given here. A pair of members is compared in the methods that have both. The methods disagree on it if two put it in opposite orders, each by more than any stated margin, and it's otherwise too close to tell if one is within that margin. Signs are counted likewise. A percentage is null where the mean size is within the margin. Agreement between methods doesn't show that they're right.", "quantities": [{"quantity": "the binding energy at the best place found, with the Fermi level at mid-gap unless a note says otherwise, in eV (positive for attraction)", "methods_and_checks": ["Plane-wave PAW DFT, on periodic arrays of dislocations 1 to 4 nm apart. r²SCAN relaxed the structures, and the other methods are single points. This kind of calculation missed its small check against measurements. In Si, r²SCAN binds neutral O 44% and neutral B 90% more strongly than measured, and neutral Au 53% more weakly, though measurements average over sites. A weaker check of sites, mostly against images of nitride alloys, passed with 9 of 10: in eight cases in GaN, AlN and diamond (four from one experiment) r²SCAN puts the solute on the observed side of the core, as its size alone would, and in GaN it picks the dislocation that gathers more Al, but not the one that gathers more Mg. Binding energies in other hosts, and the charge levels, are unchecked."], "members": [{"member": "30° Shockley partial", "r²SCAN": 1.55, "HSE06": 1.58, "dielectric-dependent r²SCAN hybrid": 1.6}, {"member": "90° Shockley partial (double period)", "r²SCAN": 1.86, "HSE06": 1.87, "dielectric-dependent r²SCAN hybrid": 1.9}, {"member": "90° Shockley partial (single period)", "r²SCAN": 2.16, "HSE06": 2.12, "dielectric-dependent r²SCAN hybrid": 2.22}, {"member": "Frank partial of interstitial type", "r²SCAN": 2.61, "HSE06": 2.7, "dielectric-dependent r²SCAN hybrid": 2.63}, {"member": "Frank partial of vacancy type", "r²SCAN": 2.58, "HSE06": 2.72, "dielectric-dependent r²SCAN hybrid": 2.65}, {"member": "perfect 60° dislocation (glide set)", "note": "In r²SCAN the clean cell would itself take up charge at that Fermi level, so the neutral line isn't the true reference there.", "r²SCAN": 1.95, "HSE06": 1.94, "dielectric-dependent r²SCAN hybrid": 1.97}, {"member": "Lomer edge dislocation", "note": "Its record lists other doubts."}, {"member": "perfect screw dislocation (glide set)", "r²SCAN": 2.17, "HSE06": 2.26, "dielectric-dependent r²SCAN hybrid": 2.17}]}]}